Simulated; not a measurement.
{"formula": "SrLaGe3", "space_group": "Cmcm", "property": "plasma frequency and Fermi velocity", "method": {"name": "r²SCAN", "program": "The DFT code and BoltzTraP2 26.3.1", "known_error": "In our tests on 28 metals, its plasma frequencies missed the measured ones by 13% in the median and were mostly too high, most of all in the magnets Fe and FeSn, at 1.7 and 2.6 times the measured."}, "notes": ["BoltzTraP2 interpolated the bands from 981 irreducible k-points. The sums over the Fermi surface are at 300 K, without spin–orbit coupling. The plasma frequency is Drude's, unscreened. All electrons are taken to have one mean free path λ, which isn't calculated. Correlations that make electrons heavier are left out."], "values": {"plasma_frequency_eV": 2.97, "rms_fermi_velocity_1e5_m_per_s": 4.26, "resistivity_times_mean_free_path_1e-16_ohm_m2": 25.8, "lowest_plasma_frequency_eV": 2.15, "highest_plasma_frequency_eV": 3.85, "resistivity_times_mean_free_path_along_best_axis_1e-16_ohm_m2": 16.8, "resistivity_times_mean_free_path_along_worst_axis_1e-16_ohm_m2": 45.4}, "structure": {"cell": {"a": 4.543, "b": 27.383, "c": 4.173}, "sites": [["Sr", "4c", 0, 0.202, 0.25], ["La", "4c", 0, 0.9291, 0.25], ["Ge", "4c", 0, 0.3255, 0.25], ["Ge", "4c", 0, 0.5253, 0.25], ["Ge", "4c", 0, 0.6193, 0.25]], "relaxed_in": "r²SCAN", "starting_structure": "a calculated one from the Alexandria database"}, "ground_state": {"method": "r²SCAN", "program": "dft", "energy_above_hull_meV_per_atom": 77, "magnetic_order": "none"}, "notes_on_the_results": {"notes": ["The plasma frequency is 3.85 eV along c, 2.66 along a and 2.15 along b, with a root mean square of 2.97. On their own k-mesh, these sums have 0.48 states per eV and atom at the Fermi level.", "The resistivity times λ is 16.8 × 10⁻¹⁶ Ω m² along c, 28.7 along a and 45.4 along b, with a harmonic mean of 25.8."]}, "run_times": {"this_property": ["r²SCAN single point with band energies, 7 runs (10 atoms, 168 k-points): from 11 s (bands at 65 k-points) to 41 s (bands at 981 k-points) on 16 vCPUs (AMD EPYC), summing to 2.8 min.", "BoltzTraP2, band interpolation and Boltzmann transport, 4 runs (10 atoms, 7 bands): from 3 s (65 irreducible k-points) to 10 s (981 irreducible k-points) on 4 vCPUs (AMD EPYC), summing to 22 s.", "Together these used 46 vCPU-minutes."]}}